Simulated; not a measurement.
{"formula": "Y4Si3", "space_group": "I-43d", "property": "surface energy and work function", "of": {"face": "(2 1 1)", "terminations": ["Y, with Y at 0.47 Å and Si at 0.92 Å beneath it as cut", "Y, with Si at 0.95 Å beneath it as cut"]}, "method": {"name": "r²SCAN on a slab", "program": "dft", "known_error": "In our r²SCAN tests, work functions were 0.2 eV too low on average and up to 0.7 (37 faces of 16 crystals), and five elements' mean surface energies within 21% of measurement; compounds' are untested."}, "notes": ["The surface stress is rough: in our test on one face of a metal, it went from 0.8 to 1.9 N/m with the mesh and the thickness.", "The cut breaks 21.1 Y–Si (2.88 to 3.22 Å) and 10.6 Y–Y (3.44 Å) bonds per nm², for the two new faces together.", "The slab's two sides differ, so its energy and stress are their means, and any pair of numbers is in the order of the terminations.", "The slab is bare and stoichiometric. A learned potential (PET-OMat) chose its cut and starting positions, from which r²SCAN relaxed it, with its middle held. A reconstruction may have been missed, and no other thickness was tried."], "values": {"mean_surface_energy_J_per_m2": 1.34, "work_function_eV": [2.41, 2.78], "mean_tensile_surface_stress_averaged_over_directions_N_per_m": 0.7, "outer_atoms_move_out_from_slab_middle_A": [{"Y": -0.24}, {"Y": -0.25}]}, "structure": {"cell": {"a": 8.795}, "sites": [["Y", "16c", 0.0658, 0.0658, 0.0658], ["Si", "12a", 0.375, 0, 0.25]], "relaxed_in": "r²SCAN", "starting_structure": "a calculated one, made by putting other elements into a structure from the Materials Project or the Crystallography Open Database and relaxing it with the learned potential PET-OMat", "slab": {"atoms": 42, "thickness_A": 10.8, "surface_cell": {"a": 7.62, "b": 12.44, "gamma": 90.0}}}, "ground_state": {"method": "r²SCAN", "program": "dft", "energy_above_hull_meV_per_atom": 6, "magnetic_order": "none"}, "notes_on_the_results": {"notes": ["Another cut of this face gives 1.38 J/m², as the mean of its two sides."]}, "run_times": {"this_property": ["The learned potential PET-OMat, first guess at the structure, which DFT may not use (14 atoms): 10 s on 4 vCPUs (AMD EPYC).", "The learned potential PET-OMat, screening and relaxations of candidate slabs, 3 runs (at most 112 atoms): from 55 s to 2.4 min (both of those: 1 face) on 16 vCPUs, summing to 5.6 min.", "r²SCAN relaxation in a fixed cell, 5 runs (cell with vacuum): from 46 s (28 atoms, 25 k-points, 4 steps) to 2.7 min (84 atoms, 9 k-points, 5 steps) on 16 vCPUs (AMD EPYC), summing to 7.3 min.", "r²SCAN single point, 8 runs: from 32 s (14 atoms, 704 k-points) to 2.2 min (84 atoms, 20 k-points, cell with vacuum) on 16 vCPUs (AMD EPYC), summing to 12 min.", "r²SCAN single point, 2 runs: 57 s (14 atoms, 760 k-points) and 1.8 min (42 atoms, 49 k-points, cell with vacuum) on 16 vCPUs.", "r²SCAN single point (14 atoms, 735 k-points): 2.4 min on 4 vCPUs (Intel Xeon 6975P-C).", "r²SCAN single point (42 atoms, 49 k-points, cell with vacuum): 6 s on one H100 GPU.", "r²SCAN relaxation in a fixed cell (42 atoms, 25 k-points, cell with vacuum, 4 steps): 5 s on one H100 GPU.", "r²SCAN relaxation in a fixed cell (42 atoms, 25 k-points, cell with vacuum, 5 steps): 73 s on 16 vCPUs (AMD EPYC).", "r²SCAN single point with band energies (42 atoms, 49 k-points, bands at 16 k-points, cell with vacuum): 65 s on 16 vCPUs (AMD EPYC).", "Together these used 8.0 vCPU-hours and 11 s of an H100.", "These runs were for 7 cuts of its faces together."]}}